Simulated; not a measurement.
{"formula": "Ca3Mg2Ag7", "space_group": "R-3m", "property": "orbital make-up of the electronic states", "method": {"name": "r²SCAN, with Löwdin's projections of the states", "program": "our DFT code", "known_error": "In our tests on 61 crystals, our DFT code and VASP agreed within 0.05 eV on a centre and 1 point on a share nine times in ten, but another choice of orbitals often changes a share by 10 to 60% of itself, and typically moves a centre by 0.1 eV, or by 0.3 for an early metal's d and 0.7 for a metal's p."}, "notes": ["Our DFT code projects the states on free atoms' orbitals, made orthogonal by Löwdin's method, and our own script averages over energy, so counts and shares are approximate.", "A shell's centre is the mean energy of the middle 80% of its filled states, over all its element's atoms, and its marks are the means around their 10% and 90% points. Its count includes its share of the bonds, so a formally empty shell has one too.", "Energies are from the Fermi level, and states are counted down to −12 eV. A shell may have gaps between its marks, so its centre is a mean and needn't be a level. Weight in a distant band can pull a mark far out, and the centre too.", "Densities of states are of both spins, and are converged to about 5%, except beside narrow peaks and in dips. Those at the Fermi level are averaged over about 0.1 eV, so beside a steep edge they take in its tail.", "The empty d shell of Ca is projected on for the shares, and not for the counts.", "The d shell of Ca is wide enough to take in part of the neighbours' states, so its weight at the Fermi level can be too high."], "caution": "Some of these results are doubtful; see the notes after them.", "values": {"filled_shells": {"Ag 4d": {"electrons_per_atom": 9.9, "centre_eV": -5.03, "lower_mark_eV": -5.9, "upper_mark_eV": -4.1}}, "states_at_the_fermi_level_per_eV_per_atom": 0.5, "mean_states_per_eV_per_atom_in_ranges_from_the_fermi_level": {"−1.5 to 0 eV": 0.36, "−0.3 to 0 eV": 0.47, "0 to 0.3 eV": 0.47, "0 to 1.5 eV": 0.48}, "shares_at_the_fermi_level_percent": {"Ca 3d": 31, "Ag 4d": 5, "the rest": 64}, "states_at_the_fermi_level_per_eV_per_atom_of_its_element": {"Ca 3d": 0.62, "Ag 4d": 0.046}}, "structure": {"cell": {"a": 5.775, "c": 27.171}, "sites": [["Ca", "3a", 0, 0, 0], ["Ca", "6c", 0, 0, 0.1397], ["Mg", "6c", 0, 0, 0.3332], ["Ag", "3b", 0, 0, 0.5], ["Ag", "18h", 0.165, 0.835, 0.2501]], "relaxed_in": "r²SCAN", "starting_structure": "a calculated one from the Alexandria database"}, "ground_state": {"method": "r²SCAN", "program": "our DFT code", "energy_above_hull_meV_per_atom": 28, "magnetic_order": "none"}, "notes_on_the_results": {"notes": ["Within 1.5 eV of the Fermi level the density of states, per eV and atom and averaged over about 0.1 eV, is highest (0.57) at +0.40 eV. Within 1.5 eV of the Fermi level it is lowest (0.28) at the lower end of that range.", "The rest of the states lies in shells that aren't named, such as most elements' outer s, or in no orbital, as between the atoms. At the Fermi level it is so large that the named shells are a poor description. Most metals' empty p shells aren't projected on, so their neighbours' counts and shares take in part of that weight."]}, "run_times": {"this_property": ["Our DFT code, r²SCAN single point with density of states, 2 runs (12 atoms, 7×7×7 k-mesh, 14×14×14 k-mesh for the density of states): 38 to 40 s each on 16 vCPUs (AMD EPYC).", "Of these, the runs added for the analysis of the shells (methods run: r²SCAN) used 11 vCPU-minutes.", "Of these, the runs added for the analysis of the Fermi level (methods run: r²SCAN) used 10 vCPU-minutes.", "A calculation may also rest on runs that weren't added for it."]}}